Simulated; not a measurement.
{"formula": "Hg3PF6", "space_group": "P-31m", "property": "relaxed structure and formation energy", "method": {"name": "r²SCAN", "program": "dft", "known_error": "On layered and molecular crystals in our tests, it missed measured formation enthalpies by 0.09 eV per atom on average, and without dispersion forces made volumes 4% too large. Its competing phases and elements may have used any of our builds. Put on one zero, their energies agreed within 0.13 meV per atom in nine of ten, but about one magnetic run in fifty ended in another state."}, "notes": ["A learned potential took the relaxation's first steps, and DFT finished it. No distortion of lower symmetry was looked for, except any that an order of spins or orbitals brings, so the crystal may be unstable against one.", "The values with spin–orbit coupling rest on a further run, with no atom moved. All the others leave it out.", "The hull is built from a list of measured and predicted phases of these elements, in the same method. Most of those were relaxed by a learned potential and then loosely by DFT, which in a few left the potential's cell as it was.", "The states at the Fermi level are averaged over about 0.1 eV.", "A label such as Hg1 counts that element's sites, in the structure's order.", "Our list of phases has no other structure of this formula, so none was compared."], "structure": {"cell": {"a": 5.101, "c": 7.163}, "sites": [["Hg", "1a", 0, 0, 0], ["Hg", "2c", "1/3", "2/3", 0], ["P", "1b", 0, 0, 0.5], ["F", "6k", 0.2589, 0, 0.3691]], "relaxed_in": "r²SCAN", "before_relaxation": {"source": "a calculated one, made by putting other elements into a structure from the Materials Project or the Crystallography Open Database and relaxing it with the learned potential PET-OMat", "space_group": "P-31m", "cell": {"a": 5.271, "c": 7.359}, "sites": [["Hg", "1a", 0, 0, 0], ["Hg", "2c", "1/3", "2/3", 0], ["P", "1b", 0, 0, 0.5], ["F", "6k", 0.2538, 0, 0.3707]]}}, "values": {"formation_energy_eV_per_atom": -2.0, "energy_above_hull_meV_per_atom": 15, "cohesive_energy_eV_per_atom": 3.0, "band_gap_eV": 0.0, "states_at_fermi_level_per_eV_per_atom": 0.09, "unenhanced_sommerfeld_coefficient_mJ_per_K2_per_mol_of_atoms": 0.2, "density_g_per_cm3": 7.68, "volume_Å3_per_atom": 16.14, "magnetic_order": "none", "formation_energy_with_spin_orbit_eV_per_atom": -1.997, "band_gap_with_spin_orbit_eV": 0.0, "states_at_fermi_level_with_spin_orbit_per_eV_per_atom": 0.09, "dimensions_of_bonding": 2, "is_polar": false, "nearest_neighbours_Å": {"P–F": 1.62, "Hg–Hg": 2.95}, "neighbours": {"Hg1": "6 Hg at 2.95 Å", "Hg2": "6 Hg at 2.95 Å", "P": "6 F at 1.62 Å", "F": "1 P at 1.62 Å"}, "lowest_mixture_of_other_formulas": [{"formula": "Hg2PF6", "space_group": "P2_1/c", "share_of_atoms": 0.9, "formation_energy_eV_per_atom": -2.239, "structure_is_by_analogy": true}, {"formula": "Hg", "share_of_atoms": 0.1}], "energy_above_that_mixture_meV_per_atom": 15}, "notes_on_the_results": {"notes": ["The strongest bonds, judged by their lengths, form layers and separate PF₆ groups, and the shortest contact between those is Hg–F at 2.96 Å.", "The formation energy is relative to solid Hg, black P (measured enthalpies usually start from red P or else from white P, which lies higher) and F₂ molecules.", "No lower state came from starting with parallel spins."]}, "run_times": {"relaxation_and_ground_state": ["The learned potential PET-MAD, first guess at the structure, which DFT may not use (10 atoms): 9 s on 4 vCPUs (AMD EPYC).", "r²SCAN single point, 4 runs (10 atoms): from 8 s to 13 s (both of those: 144 k-points, spin-polarised, light settings) on 4 vCPUs (Intel Xeon), summing to 41 s.", "r²SCAN relaxation, 2 runs (10 atoms): 7 s (294 k-points, 7 steps) and 14 s (700 k-points, 5 steps) on 16 vCPUs (Intel Xeon).", "r²SCAN single point with band energies (10 atoms, 294 k-points, bands at 151 k-points): 15 s on 16 vCPUs (Intel Xeon).", "r²SCAN single point with density of states (10 atoms, 144 k-points, 1,152-point k-mesh for the density of states): 6 s on 16 vCPUs (Intel Xeon).", "r²SCAN+SOC single point with density of states (10 atoms, 144 k-points, 1,152-point k-mesh for the density of states): 20 s on 16 vCPUs (Intel Xeon).", "Together these used 20 vCPU-minutes."]}}